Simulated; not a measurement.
{"formula": "VRhSn", "space_group": "F-43m", "property": "large polarons", "method": {"name": "r²SCAN, by Fröhlich's model and Feynman's solution of it, from the band masses, the Born charges and the vibrations at Γ", "program": "dft", "known_error": "In our tests on six simple semiconductors and halides, the electrons' coupling lay within 20% of the value that follows from measurements in five (listed by Devreese, arXiv:cond-mat/0004497) and was half of it in CuCl (whose measured phonon we took from memory), and holes, edges of d or f bands and compounds of Pb, Bi or Po weren't tested."}, "notes": ["Spin–orbit coupling is left out. Where an edge is made of the levels of Sn, other than s levels, it can change that carrier's mass severalfold, and the other values change with the mass.", "Masses are in electron masses, at the polar phonons' energy from each band edge, and α is the Fröhlich coupling. The model leaves out short-range forces, which can trap a carrier whatever its α.", "The remaining notes are on the crystal's structure and ground state.", "In an intermetallic compound, boride, carbide or silicide of a transition metal, the gap in r²SCAN can be too wide as well as too narrow."], "caution": "Some of these results are doubtful; see the notes after them.", "structure": {"cell": {"a": 6.015}, "sites": [["V", "4a", 0, 0, 0], ["Rh", "4c", 0.25, 0.25, 0.25], ["Sn", "4b", 0.5, 0.5, 0.5]], "relaxed_in": "r²SCAN", "starting_structure": "a calculated one from the Open Quantum Materials Database"}, "values": {"electron_frohlich_coupling": 0.152, "electron_polaron_binding_meV": 5.0, "electron_polaron_mass_m_e": 0.42, "hole_frohlich_coupling": null, "hole_polaron_binding_meV": null, "hole_polaron_mass_m_e": null, "mean_longitudinal_polar_phonon_meV": 33}, "ground_state": {"method": "r²SCAN", "program": "dft", "energy_above_hull_meV_per_atom": 69, "magnetic_order": "none"}, "notes_on_the_results": {"notes": ["ε∞ is 29.81 and ε₀ is 44.4, and 1/ε∞ − 1/ε₀, as a mean over directions, is 0.0110. The longitudinal polar modes that screen most lie at about 34 meV.", "Electrons, at X: the conductivity mass is 0.41, and α uses ⟨√m⟩² = 0.46. Summed over the polar modes, α is 0.15, and with a mean phonon of 33 meV the length √(ħ/2mω) is 15.9 Å. The polaron is bound by 5.0 meV, and its mass is 0.42. With the band's anisotropy, the coupling is taken to add to the polaron's mass as α = 0.17 would in a round band. By direction and band, the masses run from about 0.29 to 1.5 or more, so one mass stands for them only roughly.", "Holes, at W: the conductivity mass is 0.57, and α uses ⟨√m⟩² = 0.60. Summed over the polar modes, α is 0.17, and with a mean phonon of 33 meV the length √(ħ/2mω) is 13.8 Å. The polaron is bound by 5.8 meV, and its mass is 0.59. None of these numbers for the holes counts as a value, since in r²SCAN another valley at L, or a flat stretch of the band, lies within 0.05 eV of their edge, and the model leaves that out.", "With so narrow a calculated gap, ε∞ and a light band's mass can be far off, and the polarons' values with them."]}, "run_times": {"this_property": ["r²SCAN DFPT Γ-point phonons, permittivity and Born charges with their ground state (3 atoms, 432 k-points, 12×12×12 k-mesh for the density and further k-points of its own for the field's response): 31 s on 4 vCPUs (Intel Xeon).", "r²SCAN single point with band energies, 5 runs (3 atoms, 432 k-points): from 3 s (bands at 5 k-points) to 6 s (bands at 56 k-points) on 4 vCPUs (Intel Xeon), summing to 25 s.", "Together these used 3.7 vCPU-minutes."]}}